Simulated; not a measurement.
{"formula": "SiP2O7", "space_group": "Pa-3", "property": "spin–orbit splittings at the band edges", "method": {"name": "r²SCAN with spin–orbit coupling", "program": "dft", "known_error": "In our tests on 11 semiconductors with no atom heavier than tellurium, r²SCAN's split-off energies were typically 5% under the measured ones (in Carrier and Wei, arXiv:cond-mat/0403409), while its gaps are usually too narrow, and its spin splittings have had only one test against measurement (Sakano et al., arXiv:1205.3005)."}, "notes": ["The bands, and so the gap, were made self-consistent with spin–orbit coupling, with no atom moved.", "The crystal has an inversion, which with time reversal keeps every level twofold, so no band's spins are split.", "The remaining notes are on the crystal's structure and ground state.", "A real form can lie above another if it is made at high pressure or temperature. DFT can also misrank two forms, as r²SCAN puts rutile above anatase, and hcp Co above bcc.", "The gap in r²SCAN is typically 20 to 30% too narrow, by our tests."], "structure": {"cell": {"a": 7.66}, "sites": [["Si", "4a", 0, 0, 0], ["P", "8c", 0.3805, 0.3805, 0.3805], ["O", "4b", 0.5, 0.5, 0.5], ["O", "24d", 0.0612, 0.6943, 0.3971]], "relaxed_in": "r²SCAN", "starting_structure": "a calculated one from the Materials Project"}, "values": {"r²SCAN_gap_without_the_coupling_eV": 6.68, "r²SCAN_gap_with_the_coupling_eV": 6.68, "valence_top_at": "Γ", "conduction_bottom_at": "Γ", "valence_split_off_energy_eV": 0.01, "valence_spin_splitting_meV": 0, "valence_spin_splitting_coefficient_α_eV_Å": 0, "conduction_spin_splitting_meV": 0, "conduction_spin_splitting_coefficient_α_eV_Å": 0}, "ground_state": {"method": "r²SCAN", "program": "dft", "energy_above_hull_meV_per_atom": 39, "magnetic_order": "none"}, "notes_on_the_results": {"notes": ["Without the coupling, the valence edge at Γ is a threefold level. With it, the edge there is fourfold, counting spins, and a twofold level lies 9.7 meV lower, which is the split-off energy.", "Without the coupling, the conduction edge isn't a threefold level that lies clear of the other bands, so it gets no split-off energy.", "The remaining notes are on the crystal's structure and ground state.", "The crystal lies 39 meV per atom above another structure of this formula, a measured one (COD 8103663) in space group P2_1/c."]}, "run_times": {"this_property": ["r²SCAN+SOC single point with band energies (40 atoms, 3×3×3 k-mesh, with a search for the band edges over many further k-points): 8 s on 16 vCPUs (AMD EPYC)."]}}